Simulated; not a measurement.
{"film": "PtSi", "face": "PtSi(011)", "precursor": "Pt(CH3)2(cod)", "co_reactants": ["Si2H6"], "abbreviations": {"cod": "1,5-cyclooctadiene, C8H12"}, "about": "A calculated cycle of thermal atomic layer deposition (ALD), in growth on one face of the film itself, so it says nothing of nucleation on another material. Its values are calculated, and use a measurement only where they say so. The precursor and the process may never have been tried, and volatility wasn't calculated. * marks an adsorbed species, (g) a gas and (s) a solid. Formulas show which atoms are joined, and no multiple bonds.", "caveat": "In rev-vdW-DF2's tests of this slab with Cl, CO and an adatom, a finer k-mesh than the energies' moved an energy of adsorption by up to 0.02 eV (1.4%), and more held layers by 0.11 eV (9.7%), where the percentages are of those energies' mean size.", "series": ["Thermal ALD on PtSi(011) with Si2H6, in which the metal's precursor changes", "Thermal ALD on PtSi(011) from Pt(CH3)2(cod), in which the co-reactant changes", "Thermal ALD from Pt(CH3)2(cod) and Si2H6, in which the film or its face changes"], "conditions": "Pt(CH3)2(cod) at 10 Pa for 2 s, then Si2H6 at 100 Pa for 10 s, each followed by 5 s in vacuum.", "method": {"slab": "The slab was cut from the crystal at rev-vdW-DF2's lattice (a = 5.657, b = 3.626, c = 5.967 Å), and is 8.2 Å thick, with its lowest 50% of atoms held and Si outermost. In rev-vdW-DF2 it had the lowest surface energy of 37 endings of 9 low-index faces that aren't polar, each in its smallest cell, at chemical potentials midway between those of the film's equilibria with its two neighbouring solids.", "dft": "Plane-wave PAW DFT in our DFT code. Each adsorbed fragment and each step was calculated alone on a slab about 11 to 14 Å wide. Learned potentials proposed poses and paths, and rev-vdW-DF2 gave the structures and the adsorbates' harmonic vibrations. r²SCAN+rVV10, optB88-vdW and RPBE are single points on those. optB88-vdW is close kin to rev-vdW-DF2, so their agreement shows little. RPBE has no dispersion, and can leave a molecule unbound on those structures, which acts as a false barrier to its landing, so its kinetics means little for bulky precursors.", "network": "The steps were listed by rule: the loss of each ligand, the scissions of small fragments, chosen transfers of H and of ligands, and the ways to volatile products. A step outside that list may be faster. A metal complex or silane that any of our cycles doses is taken only in the pose in which it lands, even where a step makes it on the face. Some have a form that is lower by 0.2 to about 2 eV, so such a step can be far too slow. A larger ligand breaks down only by the one or two routes that a rough search with the learned potential PET-MAD found easiest, and takes H in one order. That choice matters: for one Ru precursor, adding other cycles' carbon fragments cut the growth 7 to 600 times, and the precursor's own deposition thousands of times.", "rates": "Harmonic transition-state theory, on the adsorbates' own modes less a saddle's lowest, with those under 50 cm⁻¹ raised to that, and ideal gases with their full entropy. There's no tunnelling, and equivalent paths count once. Diffusion and a molecule's landing in its adsorbed state are assumed to have no barrier. An atom joins or leaves a solid, with no barrier, as a bare adatom. On a flat face a lone one usually lies well above the solid, so the last ligand may leave more easily at a real step or island. A metal atom can also do so with one of the face's O, as at a kink, and in a further run with one halogen. Either can give etching, which may or may not be real. Where DFT's layers of a compound film's own elements, or of Al or Zn, gather into islands, atoms also pass straight between those and the solids, which can speed etching as well as growth, though a step's values are a lone adatom's. Other atoms first have to leave theirs.", "simulation": "Our own mean-field rate equations, with 15 sites a nm² and nothing fitted to measurements, ran from the clean face for up to 100 cycles. Residues can go on building up for thousands, so even a growth that isn't marked as still changing may later fall, or stop. By-products never return, one with a metal, Si or B but no C or H leaves no faster than its vapour pressure in that functional allows (where it isn't also a reactant, and the calculated solids and 100 Pa of O2 can make it up; RPBE's is often many powers of ten above the others', and can give false etching), and the face keeps its structure. In a cycle, residues stay on top and block the face, and a solid that their chemical potentials favour is only noted. The precursor was also run by itself, on the steps that all its cycles on this face share, and once more with its metal's carbides, nitrides, oxides and phosphides free to grow and one atomic layer of the film within reach. Any carbon of its own can also become graphite, with no barrier, in a third such run, and in no other. In those three its own O, and its N except on a nitride, are crowded as its other fragments are. No other solid has a surface of its own, so the model can miss the growth of an oxide that ends a real window. The cycles ended sooner only where they repeated exactly, or were very slow to integrate. Any others are marked as still changing if their deposit varied by over 5% plus 0.005 atoms a nm² in the last 30, unless they swing. A swing's mean can depend on the time steps. The metal and each calculated compound of the film's two elements can grow, with no barrier to nucleation or to mixing, though a bare metal atom reaches a compound only through its pure solid, and one atomic layer of the earlier film can react in each cycle, or in the whole of a reactant's run by itself. Many windows rest on that depth. Pt2Si3 is left out, as it's unstable to PtSi and Si at 300 °C in all four functionals. Si or B that nothing takes up stays adsorbed, so its dose limits itself by assumption. Bare foreign adatoms that are under 1e-20 a site name no solid, unless the face also holds islands of them, or bare carbon chains.", "crowding": "A fragment's binding weakens as in DFT's layers of it, or of one with the same two or more atoms other than H, and steeply beyond the densest, which a small cell can make too sharp for a large ligand. Any other, and NH3, is raised by the layer's spreading pressure times its van der Waals footprint, and if it's volatile by at most its binding. Any attraction in DFT's layers is left out, unless single atoms gather into islands. A gas with a calculated vapour pressure counts as volatile above 1e-4 Pa, a sharp switch that can itself start or stop the growth. Only this cycle's own layers lend their curves, so another cycle on this face may crowd the same fragment differently. A molecule that may lie on top of the layer takes almost no room, so one that evaporates slowly can pile up past a layer. A metal complex's saddle is raised as its reactants are, and any other by the mean of its two sides. There are no hydrogen bonds between unlike species, so NH3 and H2O are hindered too much. In 5678 of our rev-vdW-DF2 calculations of a fragment or a saddle in a layer of another, made after this rule was chosen, the mean rise was 0.52 eV, and 0.80 eV by this rule, whose mean error was 0.50 eV (77% of the rises' mean size). 40% of those layers were of O, CO, Cl or F, and 75% on pure metals. A full layer can jam, since a step's products need their whole size in it, which can give a false lack of growth. Growth can be very sensitive to those sizes: making one residue 7% smaller cut one cycle's a hundredfold, and giving fragments that differ only in H their own sizes, in place of one, moved some onsets by over 200 K, in several functionals alike. The model also assumes that H crowds only H, that bare metal atoms crowd only each other, that a co-reactant's own O, N, halogen, Si, B, Al or Zn species crowd only each other (but for O beside a halide or oxide precursor), and that all the rest crowd each other. In DFT's layers those groups do crowd each other. The assumption stands in for a real layer's defects and for reactions on top of it, so the groups' amounts can add up to more than a real face holds. One further run has a single group. Where a layer was calculated in two cells, and its lone fragment binds more strongly in the wider one than in the narrower, that gain is left out, as is any smaller repulsion."}, "checks_against_measurements": ["This model missed our pass mark against published processes (70% of each outcome right, and temperatures within 50 K, better than guessing their median and 75% in order). So did an earlier version, whose cases guided its changes. It ran at its own doses, on flat faces, and is fitted to no case, but wasn't built blind to any. Growth counted, self-limited or not, at any temperature that the paper tried, unless one foreign solid stayed favoured. The figures are rev-vdW-DF2's. Its new cases are too few for a pass. Of 6 processes that grew the metal, it grew it in 3, but all of those are just old cases with one more dose. In 6 that grew an oxide or a nitride, it grew no metal, but nothing else either. For 7 precursors, its temperatures of decomposition were a mean 219 K from the published ones (42% of the absolute temperature; +162 K with its sign), or 120 K (23%; +40 K) if their carbon can become graphite, against 85 K for guessing their median. Many of the published ones are only upper bounds, and one is disputed. On the old cases, which are no test of the changes, it grew the metal in 19 of the 24 that did (RPBE in 4, and rev-vdW-DF2 in 2 if every adsorbate crowds every other), and wrongly in 3 of the 11 that didn't. It was off by 78 K (16%; +58 K) in 18 lowest reported temperatures of growth, against 47 K for guessing, and by 267 K (50%; +255 K) in 8 of decomposition, or 126 K (24%; +37 K) with graphite, against 86 K. Temperatures outside 50 to 650 °C count as those ends, and without graphite 9 of the 15 precursors didn't decompose below 650 °C. Most of the processes that grew the metal burn the ligands of Ru, Rh or Ir, and none confirms the model's growth from a chloride, or of a silicide or an aluminide.", "Against the tabulated enthalpies of 26 whole reactions of 12 precursors (halides, carbonyls and RuO₄), for each molecule of precursor, the mean absolute error was 1.57 eV (47% of the mean size) in rev-vdW-DF2, 1.59 (47%) in r²SCAN+rVV10, 1.94 (57%) in optB88-vdW and 1.76 (52%) in RPBE. Every one was too far uphill in every method, so the methods' spread doesn't show this error. VASP repeated three of them in all but RPBE, and was a further 0.05 to 0.36 eV uphill (2% to 13% of the error). In rev-vdW-DF2, 93 differences between them of over 0.3 eV (5.1 on average) were 15% off, and 95% had the right sign. So rev-vdW-DF2 missed our pass mark (0.5 eV and 15%). For 3 that burn two precursors' ligands, the mean absolute error was 5.53 eV (8.9% of the mean size) in rev-vdW-DF2, 4.46 (7.1%) in r²SCAN+rVV10, 5.67 (9.1%) in optB88-vdW and 4.88 (7.8%) in RPBE. So rev-vdW-DF2 missed our pass mark (the same).", "Against 15 barriers of small molecules on Ru, Rh, Ir and NiAl, derived from measurements (three are those of functionals that match molecular beams, one of them RPBE), the mean absolute error was 0.41 eV (46% of the mean size) in rev-vdW-DF2, 0.50 (55%) in r²SCAN+rVV10, 0.35 (39%) in optB88-vdW and 0.16 (18%) in RPBE. On average rev-vdW-DF2 put the 7 from the gas 0.56 eV (77%) too low, the 5 splittings on the surface 0.29 eV (31%) too low and the 3 recombinations 0.28 eV (22%) too high. In rev-vdW-DF2, 29 differences between them of over 0.2 eV (0.87 on average) were 58% off, and 86% had the right sign. So rev-vdW-DF2 missed our pass mark (0.2 eV and 25%, with differences under 50% off and 85% right in sign). RPBE met it. Trends between faces are barely tested. No measured case had a halogen, a precursor or a large ligand, or was on Mo or a silicide.", "Against 9 binding energies of H, O and small molecules on Ru, Rh and Ir, derived from measurements, the mean absolute error was 0.33 eV (29% of the mean size) in rev-vdW-DF2, 0.49 (43%) in r²SCAN+rVV10, 0.33 (29%) in optB88-vdW and 0.29 (25%) in RPBE. In rev-vdW-DF2, all of them were too strong. RPBE's error is mostly that of NH₃ and two alkanes, which it binds too weakly or not at all. In rev-vdW-DF2, 7 differences between them of over 0.2 eV (0.61 on average) were 25% off, and 100% had the right sign. So rev-vdW-DF2 missed our pass mark (0.2 eV and 25%, with differences under 50% off and 85% right in sign). Trends between faces are barely tested. No measured case had a halogen, a precursor or a large ligand, or was on Mo or a compound."], "this_network": {"fragments": 61, "steps": {"with a saddle": 81, "with no saddle on their lowest proposed path": 1, "with an estimated top": 1}, "layers": 11}, "how_steps_are_given": "Each functional's list is the reaction energy and the barrier (electronic, in eV), and log10 of the rate constant per second at 200, 300 and 400 °C. All are for the bare face, and count from reactants that lie apart, so crowding changes them. A rate is the constant times each reactant's coverage, and a landing's is for one site at its dose's pressure. The bonds and the prefactor are rev-vdW-DF2's, and the prefactor goes with the electronic barrier at 300 °C. The lists of fastest steps rank only scissions, chosen transfers and desorption, and not additions or most other reverse steps, which may be faster.", "cycle": {"simulation": "rev-vdW-DF2's at 625 °C", "outcome": "self-limited growth, with solid C favoured", "its last cycle's balance for each Pt atom, to two figures, without traces but with side reactions, which an endless supply of gas can make huge": "Pt(CH3)2(cod)(g) + 0.5 Si2H6(g) → 0.99 PtSi(s) + 0.49 C2H4(g) + 4 C2H2(g) + 4 H2(g) + 0.99 CH3(g)", "route": "One closed route along that cycle's net flows, for one unit of PtSi. Others run beside it, so its net reaction needn't be the balance.", "net": {"reaction": "Pt(CH3)2(cod)(g) + 1/2 Si2H6(g) → PtSi(s) + 5 C2H2(g) + 11/2 H2(g)", "electronic energy, and free energy at 200, 300 and 400 °C with each gas at 1 bar, in eV": {"rev-vdW-DF2": [11.04, 3.51, 2.22, 0.91], "r²SCAN+rVV10": [11.9, 4.38, 3.08, 1.77], "optB88-vdW": [10.86, 3.33, 2.04, 0.72], "RPBE": [10.08, 2.55, 1.26, -0.05]}, "agreement": "The functionals agree on the sign at 300 °C, where they differ by up to 1.82 eV, or 85% of its mean size.", "by_other_methods": {"about": "Enthalpy at 298 K, partly from measurement. The gases and the solid's free atoms are in each method, in Gaussians, with rev-vdW-DF2's vibrations. The atoms condense by their elements' measured enthalpies of sublimation (CRC Handbook, 2000), and a compound forms from its elements in rev-vdW-DF2. It has no spin–orbit coupling, whose lowering of a heavy atom would put deposition further downhill. No rate or simulation uses it. Against the tabulated enthalpies of 12 reductions of gaseous halides and oxides by H₂, the mean absolute error was 0.46 eV (20% of the mean size) in ωB97M-V, 0.55 (23%) in ωB97M(2) and 0.35 (15%) in CCSD(T). So ωB97M-V missed our pass mark (0.5 eV and 15%). On the 26 reactions by which the slabs' methods were checked, the mean absolute error was 0.72 eV (21% of the mean size) in ωB97M-V, 0.85 (25%) in ωB97M(2) and 0.32 (9.4%) in CCSD(T). On the 3 that burn ligands, the mean absolute error was 1.68 eV (2.7% of the mean size) in ωB97M-V, 1.68 (2.7%) in ωB97M(2) and 0.32 (2.1%) in CCSD(T) (on the 1 that gave a value). No scored case had Rh or Ir.", "enthalpy_at_25_°C_eV": {"CCSD(T)": 8.91, "ωB97M-V": 9.12, "ωB97M(2)": 9.45}}}, "doses": [{"dose": "Pt(CH3)2(cod)", "sum": "Pt(CH3)2(cod)(g) + Si* → PtSi(s) + CH2CCHCHCHCHCC* + C2H2(g) + 5 H2(g)", "steps": [{"step": "Pt(CH3)2(cod)(g) → Pt(CH3)2(cod)*", "rev-vdW-DF2": [-2.03, 0.0, 3.6, 3.6, 3.6], "r²SCAN+rVV10": [-2.5, 0.0, 3.6, 3.6, 3.6], "optB88-vdW": [-2.13, 0.0, 3.6, 3.6, 3.6], "RPBE": [-0.22, 0.0, -0.1, -0.3, -0.5]}, {"step": "Pt(CH3)2(cod)* → Pt(CH3)(cod)* + CH3*, with no saddle by assumption", "note": "Many starts of Pt(CH3)2(cod)* fell apart as they relaxed on the learned potential PET-MAD, so the simulation lets it split and rejoin with no saddle, beside any path that has one. DFT didn't test that.", "reaction_energy_eV": {"rev-vdW-DF2": -1.43, "r²SCAN+rVV10": -1.63, "optB88-vdW": -1.37, "RPBE": -1.61}}, {"step": "Pt(CH3)(cod)* → Pt(cod)* + CH3*", "rev-vdW-DF2": [-1.39, 0.36, 8.8, 9.4, 9.8], "r²SCAN+rVV10": [-1.54, 0.34, 8.9, 9.5, 9.9], "optB88-vdW": [-1.31, 0.41, 8.2, 9.0, 9.5], "RPBE": [-1.76, 0.41, 8.2, 8.9, 9.4], "bonds_at_the_saddle": "Pt–C 2.40 Å", "log10_prefactor": 12.5}, {"step": "Pt(cod)* → Pt(cyclo[CH2CH2CHCHCH2CHCHCH])* + H*", "rev-vdW-DF2": [-0.63, 1.13, 2.1, 3.9, 5.1], "r²SCAN+rVV10": [-0.8, 1.22, 1.1, 3.0, 4.4], "optB88-vdW": [-0.61, 1.12, 2.2, 3.9, 5.2], "RPBE": [-0.06, 1.61, -3.0, -0.3, 1.6], "bonds_at_the_saddle": "C–H 1.59 Å", "log10_prefactor": 13.8}, {"step": "Pt(cyclo[CH2CH2CHCHCH2CHCHCH])* → Pt* + cyclo[CH2CH2CHCHCH2CHCHCH]*", "note": "Its lowest proposed path only rose, with no saddle, so the barrier is a lower bound for that path.", "rev-vdW-DF2": [0.73, 1.35, 0.6, 2.9, 4.6], "r²SCAN+rVV10": [0.76, 1.38, 0.2, 2.6, 4.3], "optB88-vdW": [0.65, 1.27, 1.4, 3.6, 5.1], "RPBE": [0.81, 1.11, 3.1, 5.0, 6.3], "log10_prefactor": 14.7}, {"step": "cyclo[CH2CH2CHCHCH2CHCHCH]* → cyclo[CH2CHCHCHCH2CHCHCH]* + H*", "rev-vdW-DF2": [-0.27, 0.88, 6.3, 7.7, 8.7], "r²SCAN+rVV10": [-0.4, 0.92, 5.9, 7.4, 8.4], "optB88-vdW": [-0.31, 0.89, 6.2, 7.6, 8.6], "RPBE": [-0.41, 0.8, 7.2, 8.5, 9.4], "bonds_at_the_saddle": "C–H 1.44 Å", "log10_prefactor": 15.5}, {"step": "cyclo[CH2CHCHCHCH2CHCHCH]* → cyclo[CH2CHCHCHCHCHCHCH]* + H*", "rev-vdW-DF2": [0.1, 0.84, 5.3, 6.6, 7.5], "r²SCAN+rVV10": [0.05, 0.85, 5.2, 6.5, 7.4], "optB88-vdW": [0.13, 0.85, 5.2, 6.5, 7.4], "RPBE": [0.16, 0.74, 6.3, 7.4, 8.2], "bonds_at_the_saddle": "C–H 1.49 Å", "log10_prefactor": 14.0}, {"step": "cyclo[CH2CHCHCHCHCHCHCH]* → cyclo[CCH2CHCHCHCHCHCH]* + H*", "rev-vdW-DF2": [-0.25, 1.1, 3.6, 5.4, 6.7], "r²SCAN+rVV10": [-0.38, 1.17, 2.9, 4.8, 6.2], "optB88-vdW": [-0.32, 1.11, 3.5, 5.3, 6.6], "RPBE": [-0.68, 0.7, 7.9, 8.9, 9.7], "bonds_at_the_saddle": "C–H 1.50 Å", "log10_prefactor": 15.1}, {"step": "cyclo[CCH2CHCHCHCHCHCH]* → cyclo[CCH2CCHCHCHCHCH]* + H*", "rev-vdW-DF2": [0.36, 1.55, -1.9, 0.7, 2.6], "r²SCAN+rVV10": [0.29, 1.66, -3.1, -0.3, 1.7], "optB88-vdW": [0.35, 1.61, -2.6, 0.2, 2.1], "RPBE": [0.27, 1.51, -1.5, 1.0, 2.8], "bonds_at_the_saddle": "C–H 1.76 Å", "log10_prefactor": 14.3}, {"step": "cyclo[CCH2CCHCHCHCHCH]* → cyclo[CCCH2CCHCHCHCH]* + H*", "rev-vdW-DF2": [0.42, 1.26, 1.2, 3.3, 4.7], "r²SCAN+rVV10": [0.32, 1.27, 1.0, 3.1, 4.6], "optB88-vdW": [0.46, 1.28, 1.0, 3.1, 4.6], "RPBE": [0.84, 1.5, -1.4, 1.1, 2.9], "bonds_at_the_saddle": "C–H 1.70 Å", "log10_prefactor": 14.3}, {"step": "cyclo[CCCH2CCHCHCHCH]* → CH2CCHCHCHCHCC*", "rev-vdW-DF2": [-0.33, 0.55, 8.6, 9.6, 10.3], "r²SCAN+rVV10": [-0.47, 0.56, 8.5, 9.5, 10.3], "optB88-vdW": [-0.41, 0.45, 9.6, 10.5, 11.1], "RPBE": [-0.84, 0.04, 13.0, 13.1, 13.1], "bonds_at_the_saddle": "C–C 2.19 Å", "log10_prefactor": 14.4}, {"step": "CH3* → CH2* + H*", "times": "2", "rev-vdW-DF2": [0.87, 1.88, -6.5, -3.2, -0.9], "r²SCAN+rVV10": [0.83, 2.0, -7.8, -4.3, -1.8], "optB88-vdW": [0.9, 1.95, -7.2, -3.8, -1.4], "RPBE": [1.0, 2.07, -8.6, -4.9, -2.3], "bonds_at_the_saddle": "C–H 1.79 Å", "log10_prefactor": 13.3}, {"step": "CH2* → CH* + H*", "rev-vdW-DF2": [0.46, 1.82, -4.7, -1.5, 0.7], "r²SCAN+rVV10": [0.35, 1.89, -5.5, -2.2, 0.1], "optB88-vdW": [0.41, 1.85, -5.0, -1.8, 0.5], "RPBE": [0.46, 1.83, -4.8, -1.6, 0.6], "bonds_at_the_saddle": "C–H 1.88 Å", "log10_prefactor": 14.4}, {"step": "CH2* + CH* → CH2CH*", "rev-vdW-DF2": [-1.36, 0.74, 5.1, 6.4, 7.4], "r²SCAN+rVV10": [-1.3, 0.92, 3.2, 4.9, 6.1], "optB88-vdW": [-1.41, 0.77, 4.8, 6.2, 7.2], "RPBE": [-1.6, 0.79, 4.6, 6.1, 7.1], "bonds_at_the_saddle": "C–C 2.14 Å", "log10_prefactor": 13.0}, {"step": "CH2CH* → C2H2* + H*", "rev-vdW-DF2": [-0.04, 1.46, -2.0, 0.4, 2.1], "r²SCAN+rVV10": [-0.2, 1.48, -2.3, 0.2, 1.9], "optB88-vdW": [0.0, 1.58, -3.3, -0.7, 1.2], "RPBE": [0.0, 1.65, -4.1, -1.3, 0.7], "bonds_at_the_saddle": "C–H 1.39 Å", "log10_prefactor": 13.2}, {"step": "C2H2* → C2H2(g)", "rev-vdW-DF2": [2.28, 2.28, -6.7, -2.6, 0.3], "r²SCAN+rVV10": [2.59, 2.59, -10.0, -5.3, -2.1], "optB88-vdW": [2.25, 2.25, -6.4, -2.3, 0.5], "RPBE": [1.87, 1.87, -2.3, 1.0, 3.3], "log10_prefactor": 17.5}, {"step": "2 H* → H2*", "times": "5", "rev-vdW-DF2": [1.23, 1.66, -3.5, -0.6, 1.4], "r²SCAN+rVV10": [1.59, 1.9, -6.1, -2.7, -0.3], "optB88-vdW": [1.2, 1.7, -4.0, -1.0, 1.1], "RPBE": [1.2, 1.7, -3.9, -0.9, 1.2], "bonds_at_the_saddle": "H–H 0.98 Å", "log10_prefactor": 14.0}, {"step": "H2* → H2(g)", "times": "5", "rev-vdW-DF2": [0.05, 0.05, 11.8, 11.7, 11.6], "r²SCAN+rVV10": [0.05, 0.05, 11.8, 11.8, 11.7], "optB88-vdW": [0.07, 0.07, 11.6, 11.5, 11.5], "RPBE": [-0.01, 0.0, 12.4, 12.3, 12.1], "log10_prefactor": 12.2}, {"step": "Pt* → Pt(s)", "reaction_energy_eV": {"rev-vdW-DF2": -0.51, "r²SCAN+rVV10": -0.51, "optB88-vdW": -0.49, "RPBE": -0.42}}, {"step": "Pt(s) + Si* → PtSi(s)", "reaction_energy_eV": {"rev-vdW-DF2": -1.54, "r²SCAN+rVV10": -1.6, "optB88-vdW": -1.52, "RPBE": -1.53}}]}, {"dose": "Si2H6", "sum": "CH2CCHCHCHCHCC* + 1/2 Si2H6(g) → 4 C2H2(g) + 1/2 H2(g) + Si*", "steps": [{"step": "CH2CCHCHCHCHCC* → CH2CCHCH* + CHCHCC*", "rev-vdW-DF2": [-0.12, 2.01, -8.5, -4.9, -2.4], "r²SCAN+rVV10": [-0.32, 2.06, -9.0, -5.3, -2.7], "optB88-vdW": [-0.15, 2.09, -9.4, -5.6, -2.9], "RPBE": [-0.18, 2.44, -13.1, -8.7, -5.6], "bonds_at_the_saddle": "C–C 2.08 Å", "log10_prefactor": 12.8}, {"step": "CH2CCHCH* → CH2CCHC* + H*", "rev-vdW-DF2": [1.14, 2.3, -10.0, -5.9, -3.1], "r²SCAN+rVV10": [1.11, 2.42, -11.3, -7.0, -4.0], "optB88-vdW": [1.2, 2.39, -11.0, -6.8, -3.8], "RPBE": [1.23, 2.48, -11.9, -7.5, -4.4], "bonds_at_the_saddle": "C–H 1.74 Å", "log10_prefactor": 14.3}, {"step": "CH2CCHC* → CH2C* + CHC*", "rev-vdW-DF2": [0.94, 1.81, -3.8, -0.5, 1.8], "r²SCAN+rVV10": [0.91, 1.85, -4.3, -0.9, 1.4], "optB88-vdW": [0.8, 1.68, -2.4, 0.6, 2.7], "RPBE": [0.66, 1.68, -2.4, 0.6, 2.7], "bonds_at_the_saddle": "C–C 2.40 Å", "log10_prefactor": 15.3}, {"step": "Si2H6(g) → Si2H6*", "times": "1/2", "rev-vdW-DF2": [-0.35, 0.0, 5.0, 5.0, 4.9], "r²SCAN+rVV10": [-0.37, 0.0, 5.0, 5.0, 4.9], "optB88-vdW": [-0.44, 0.0, 5.0, 5.0, 4.9], "RPBE": [0.22, 0.22, 0.3, 1.0, 1.5]}, {"step": "CHCHCC* → CCHCC* + H*", "rev-vdW-DF2": [0.73, 1.8, -4.8, -1.7, 0.5], "r²SCAN+rVV10": [0.71, 1.91, -5.8, -2.6, -0.3], "optB88-vdW": [0.75, 1.89, -5.7, -2.5, -0.2], "RPBE": [0.99, 2.1, -7.9, -4.3, -1.7], "bonds_at_the_saddle": "C–H 1.48 Å", "log10_prefactor": 14.2}, {"step": "CCHCC* → CHC* + C2*", "rev-vdW-DF2": [1.48, 2.1, -8.1, -4.3, -1.6], "r²SCAN+rVV10": [1.42, 2.14, -8.6, -4.7, -2.0], "optB88-vdW": [1.41, 2.08, -7.9, -4.2, -1.5], "RPBE": [1.15, 2.03, -7.3, -3.7, -1.1], "bonds_at_the_saddle": "C–C 2.15 Å", "log10_prefactor": 14.2}, {"step": "Si2H6* → SiH3SiH2* + H*", "times": "1/2", "rev-vdW-DF2": [-1.4, 0.25, 9.8, 10.1, 10.4], "r²SCAN+rVV10": [-1.71, 0.18, 10.5, 10.7, 10.9], "optB88-vdW": [-1.34, 0.33, 9.0, 9.5, 9.8], "RPBE": [-1.36, 0.28, 9.5, 9.9, 10.2], "bonds_at_the_saddle": "Si–H 1.71 Å", "log10_prefactor": 12.3}, {"step": "SiH3SiH2* → SiH2* + SiH3*", "times": "1/2", "rev-vdW-DF2": [-0.44, 0.71, 5.1, 6.4, 7.4], "r²SCAN+rVV10": [-0.54, 0.79, 4.4, 5.8, 6.8], "optB88-vdW": [-0.37, 0.82, 4.1, 5.5, 6.6], "RPBE": [-0.27, 0.89, 3.3, 4.9, 6.1], "bonds_at_the_saddle": "Si–Si 2.64 Å", "log10_prefactor": 12.7}, {"step": "CH2C* → CHC* + H*", "rev-vdW-DF2": [-0.18, 0.81, 6.2, 7.4, 8.3], "r²SCAN+rVV10": [-0.32, 0.79, 6.5, 7.7, 8.5], "optB88-vdW": [-0.2, 0.86, 5.7, 7.1, 8.0], "RPBE": [-0.2, 0.88, 5.5, 6.9, 7.8], "bonds_at_the_saddle": "C–H 1.35 Å", "log10_prefactor": 14.6}, {"step": "SiH3* → SiH2* + H*", "times": "1/2", "rev-vdW-DF2": [-0.28, 0.72, 4.3, 5.6, 6.5], "r²SCAN+rVV10": [-0.41, 0.74, 4.1, 5.4, 6.3], "optB88-vdW": [-0.21, 0.81, 3.4, 4.8, 5.8], "RPBE": [-0.11, 0.95, 1.8, 3.5, 4.7], "bonds_at_the_saddle": "Si–H 1.77 Å", "log10_prefactor": 11.9}, {"step": "SiH2* → SiH* + H*", "rev-vdW-DF2": [-0.39, 0.61, 7.3, 8.3, 9.0], "r²SCAN+rVV10": [-0.42, 0.65, 6.9, 8.0, 8.7], "optB88-vdW": [-0.35, 0.68, 6.6, 7.7, 8.5], "RPBE": [-0.4, 0.62, 7.3, 8.3, 9.0], "bonds_at_the_saddle": "Si–H 1.89 Å", "log10_prefactor": 13.7}, {"step": "SiH* → Si* + H*", "rev-vdW-DF2": [-0.32, 0.44, 9.1, 9.8, 10.3], "r²SCAN+rVV10": [-0.53, 0.49, 8.6, 9.4, 9.9], "optB88-vdW": [-0.29, 0.46, 8.8, 9.6, 10.1], "RPBE": [-0.44, 0.46, 8.8, 9.6, 10.1], "bonds_at_the_saddle": "Si–H 1.93 Å", "log10_prefactor": 13.6}, {"step": "C2* + H* → CHC*", "rev-vdW-DF2": [-0.89, 1.09, 1.9, 3.9, 5.2], "r²SCAN+rVV10": [-0.77, 1.2, 0.7, 2.9, 4.4], "optB88-vdW": [-0.93, 1.13, 1.5, 3.5, 5.0], "RPBE": [-1.04, 1.15, 1.3, 3.3, 4.8], "bonds_at_the_saddle": "C–H 1.63 Å", "log10_prefactor": 13.4}, {"step": "CHC* + H* → C2H2*", "times": "4", "rev-vdW-DF2": [-0.66, 1.56, -2.9, -0.1, 1.8], "r²SCAN+rVV10": [-0.61, 1.77, -5.2, -2.0, 0.2], "optB88-vdW": [-0.59, 1.62, -3.5, -0.7, 1.3], "RPBE": [-0.55, 1.6, -3.3, -0.5, 1.5], "bonds_at_the_saddle": "C–H 1.37 Å", "log10_prefactor": 13.5}, {"step": "C2H2* → C2H2(g)", "times": "4", "values": "as above"}, {"step": "2 H* → H2*", "times": "1/2", "values": "as above"}, {"step": "H2* → H2(g)", "times": "1/2", "values": "as above"}]}]}, "competing_reactions": {"fastest_steps_of_each_reactant_and_ligand": {"Pt(CH3)2(cod)*": [{"step": "Pt(CH3)2(cod)* → Pt(CH3)(cod)* + CH3*, with no saddle by assumption", "values": "as above"}, {"step": "Pt(CH3)2(cod)* → Pt(CH3)(cod)* + CH3*", "note": "Its top is the highest of several saddles.", "rev-vdW-DF2": [-1.43, 0.39, 8.5, 9.2, 9.7], "r²SCAN+rVV10": [-1.63, 0.42, 8.1, 8.9, 9.5], "optB88-vdW": [-1.37, 0.44, 8.0, 8.8, 9.4], "RPBE": [-1.61, 0.42, 8.2, 8.9, 9.5], "bonds_at_the_saddle": "Pt–C 2.29 Å", "log10_prefactor": 12.7}, {"step": "Pt(CH3)2(cod)* → Pt(CH3)2* + cod*", "note": "Its top is the highest of several saddles.", "rev-vdW-DF2": [-0.9, 3.6, 5.5, 6.8], "r²SCAN+rVV10": [-1.0, 1.13, 2.4, 4.5, 6.0], "optB88-vdW": [-0.87, 1.02, 3.4, 5.4, 6.7], "RPBE": [-1.72, 7.3, 8.5, 9.4], "bonds_at_the_saddle": "Pt–C 2.30 Å", "log10_prefactor": 14.4}, {"step": "Pt(CH3)2(cod)* → Pt(CH3)2(cod)(g)", "rev-vdW-DF2": [2.03, 2.03, -2.5, 1.2, 3.7], "r²SCAN+rVV10": [2.5, 2.5, -7.5, -3.0, 0.2], "optB88-vdW": [2.13, 2.13, -3.6, 0.3, 2.9], "RPBE": [0.22, 0.22, 13.0, 13.1, 13.1], "log10_prefactor": 19.0}], "Si2H6*": [{"step": "Si2H6* → Si2H6(g)", "rev-vdW-DF2": [0.35, 0.35, 11.6, 12.1, 12.4], "r²SCAN+rVV10": [0.37, 0.37, 11.4, 11.9, 12.2], "optB88-vdW": [0.44, 0.44, 10.6, 11.3, 11.7], "RPBE": [-0.22, 0.0, 13.0, 13.1, 13.1], "log10_prefactor": 15.2}, {"step": "Si2H6* → SiH3SiH2* + H*", "values": "as above"}, {"step": "Si2H6* → 2 SiH3*", "rev-vdW-DF2": [-1.56, 0.55, 6.4, 7.4, 8.1], "r²SCAN+rVV10": [-1.85, 0.48, 7.1, 8.0, 8.6], "optB88-vdW": [-1.5, 0.64, 5.4, 6.5, 7.4], "RPBE": [-1.53, 0.73, 4.5, 5.8, 6.7], "bonds_at_the_saddle": "Si–Si 2.54 Å", "log10_prefactor": 12.2}], "CH3*": [{"step": "CH3* → CH2* + H*", "values": "as above"}, {"step": "CH3* → CH3(g)", "rev-vdW-DF2": [3.03, 3.03, -14.7, -9.3, -5.6], "r²SCAN+rVV10": [3.08, 3.08, -15.2, -9.8, -6.0], "optB88-vdW": [2.99, 2.99, -14.3, -9.0, -5.3], "RPBE": [2.65, 2.65, -10.7, -6.0, -2.8], "log10_prefactor": 17.3}], "cod*": [{"step": "cod* → cyclo[CH2CH2CHCHCH2CHCHCH]* + H*", "rev-vdW-DF2": [-0.43, 1.09, 2.1, 3.9, 5.1], "r²SCAN+rVV10": [-0.61, 1.1, 2.0, 3.8, 5.1], "optB88-vdW": [-0.38, 1.22, 0.8, 2.8, 4.2], "RPBE": [0.26, 1.78, -5.1, -2.1, 0.0], "bonds_at_the_saddle": "C–H 1.44 Å", "log10_prefactor": 13.5}, {"step": "cod* → cod(g)", "rev-vdW-DF2": [1.95, 1.95, -1.8, 1.7, 4.1], "r²SCAN+rVV10": [2.31, 2.31, -5.6, -1.4, 1.4], "optB88-vdW": [1.98, 1.98, -2.1, 1.5, 3.9], "RPBE": [1.0, 1.0, 8.3, 10.0, 11.2], "log10_prefactor": 18.8}]}, "the_precursor_alone": {"about": "One dose and purge of the precursor on the clean face at 400 °C, in rev-vdW-DF2's simulation.", "gases_given_off_less_taken_up_per_nm2": {"H2(g)": 9.1, "CH3(g)": 4.0, "Pt(CH3)2(cod)(g)": -2.8, "C2H4(g)": 0.79, "CH4(g)": 0.012}, "left_on_each_nm2": {"CH2CCHCHCHCHCC*": 2.8}, "one_of_its_routes": "PtSi(s) + Pt(CH3)2(cod)(g) → Pt2Si(s) + CH2CCHCHCHCHCC* + 3 H2(g) + 2 CH3(g)", "steps": [{"step": "Pt(CH3)2(cod)(g) → Pt(CH3)2(cod)*", "values": "as above"}, {"step": "Pt(CH3)2(cod)* → Pt(CH3)(cod)* + CH3*, with no saddle by assumption", "values": "as above"}, {"step": "Pt(CH3)(cod)* → Pt(cod)* + CH3*", "values": "as above"}, {"step": "Pt(cod)* → Pt(cyclo[CH2CH2CHCHCH2CHCHCH])* + H*", "values": "as above"}, {"step": "Pt(cyclo[CH2CH2CHCHCH2CHCHCH])* → Pt* + cyclo[CH2CH2CHCHCH2CHCHCH]*", "values": "as above"}, {"step": "cyclo[CH2CH2CHCHCH2CHCHCH]* → cyclo[CH2CHCHCHCH2CHCHCH]* + H*", "values": "as above"}, {"step": "cyclo[CH2CHCHCHCH2CHCHCH]* → cyclo[CH2CHCHCHCHCHCHCH]* + H*", "values": "as above"}, {"step": "cyclo[CH2CHCHCHCHCHCHCH]* → cyclo[CCH2CHCHCHCHCHCH]* + H*", "values": "as above"}, {"step": "cyclo[CCH2CHCHCHCHCHCH]* → cyclo[CCH2CCHCHCHCHCH]* + H*", "values": "as above"}, {"step": "cyclo[CCH2CCHCHCHCHCH]* → cyclo[CCCH2CCHCHCHCH]* + H*", "values": "as above"}, {"step": "cyclo[CCCH2CCHCHCHCH]* → CH2CCHCHCHCHCC*", "values": "as above"}, {"step": "CH3* → CH3(g)", "times": "2", "values": "as above"}, {"step": "2 H* → H2*", "times": "3", "values": "as above"}, {"step": "H2* → H2(g)", "times": "3", "values": "as above"}, {"step": "Pt* → Pt(s)", "values": "as above"}, {"step": "2 PtSi(s) → Pt2Si(s) + Si*", "reaction_energy_eV": {"rev-vdW-DF2": 0.81, "r²SCAN+rVV10": 0.72, "optB88-vdW": 0.77, "RPBE": 0.7}}, {"step": "Pt(s) + Si* → PtSi(s)", "values": "as above"}]}, "by_thermodynamics": {"about": "Each reactant's most favourable overall reaction by itself or with the film, whatever its rate, among the calculated solids and this network's gases, by rev-vdW-DF2's free energy at 300 °C.", "Pt(CH3)2(cod)": {"reaction": "PtSi(s) + Pt(CH3)2(cod)(g) → Pt2Si(s) + 11/2 C(s) + 9/2 CH4(g)", "electronic energy, and free energy at 200, 300 and 400 °C with each gas at 1 bar, in eV": {"rev-vdW-DF2": [-5.23, -7.67, -8.12, -8.56], "r²SCAN+rVV10": [-5.54, -7.97, -8.42, -8.86], "optB88-vdW": [-5.32, -7.75, -8.21, -8.64], "RPBE": [-5.04, -7.47, -7.92, -8.36]}, "agreement": "The functionals agree on the sign at 300 °C, where they differ by up to 0.50 eV, or 6% of its mean size."}, "Si2H6": {"reaction": "Si2H6(g) → 2 Si(s) + 3 H2(g)", "electronic energy, and free energy at 200, 300 and 400 °C with each gas at 1 bar, in eV": {"rev-vdW-DF2": [-0.58, -1.56, -1.74, -1.92], "r²SCAN+rVV10": [-0.48, -1.46, -1.64, -1.82], "optB88-vdW": [-0.52, -1.49, -1.67, -1.86], "RPBE": [-0.12, -1.1, -1.28, -1.46]}, "agreement": "The functionals agree on the sign at 300 °C, where they differ by up to 0.46 eV, or 29% of its mean size."}}, "decomposition_in_the_gas": {"method": "Single points in Gaussian bases in our DFT code, on PBE0-D3(BJ) structures, for the single steps that a search with the learned potential OrbMol-v2 found likeliest. Saddles have transition-state theory's rates, and bonds that break without one a ceiling, from rejoining at every collision. The rates are for 10 Pa of the vapour in 100 Pa of N2, and are forward ones alone, so less is lost where the products rejoin. Surfaces, chains and routes of several steps aren't counted, and can be far faster. Against 5 measured rates of silanes' and aluminium alkyls' eliminations at high pressure, the rates were off by a mean factor of 18.1 in ωB97M-V, 19.8 in PBE0-D3(BJ) and 86.0 in r²SCAN-D4. As free-energy barriers, in ωB97M-V, 8 differences between them of over 0.2 eV (0.68 on average) were 29% off, and 100% had the right sign. So ωB97M-V missed our pass mark (tenfold, with differences under 50% off and 85% right in sign). No transition metal's rate was checked, nor the slowing at low pressure. These rates aren't in the simulation.", "Pt(CH3)2(cod)": {"fastest_at_400_°C": "Pt(CH3)2(cod) → Pt(CH3)2 + cod", "doubts": ["The total lacks Pt(CH3)2(cod) → Pt(cod) + C2H6, which has no rate but may be faster.", "A cyclic diene can pass its hydrogens to the metal and on to another ligand, or lose them as H2, in several steps, which the total lacks."], "log10 of a ceiling on the calculated channels' forward rate per second at 200, 300 and 400 °C": {"ωB97M-V": [-5.3, -0.9, 2.2], "PBE0-D3(BJ)": [-5.6, -1.1, 2.0], "r²SCAN-D4": [-6.0, -1.4, 1.7], "ωB97M(2)": [-8.2, -3.2, 0.2], "CCSD(T)": [-5.4, -0.9, 2.2]}}, "Si2H6": {"fastest_at_400_°C": "Si2H6 → SiH4 + SiH2", "doubts": ["Some of these results are doubtful; see the notes after them."], "log10 of the calculated channels' forward rate per second at 200, 300 and 400 °C": {"ωB97M-V": [-7.6, -3.8, -1.2], "PBE0-D3(BJ)": [-9.8, -5.4, -2.5], "r²SCAN-D4": [-9.9, -5.5, -2.6], "ωB97M(2)": [-8.0, -4.1, -1.5], "CCSD(T)": [-8.0, -4.1, -1.5]}, "notes_on_the_results": {"doubts": ["This molecule is one of the check's. At 327 °C and high pressure, ωB97M-V's rate for single molecules is 25 times too fast."]}}}}, "simulated_growth": {"about": "Simulated every 25 °C. Growth is the metal's atoms a nm² in the last cycle, and counts from 0.15. It's unlimited, as in chemical vapour deposition, if it's over 30 or if a dose of the precursor by itself still deposits over a quarter as much after 200 to 1,900 s of it, on the shared steps, which lack any traps or routes that this cycle's add. That deposit may then still be changing, by tenfold or more. What one reactant deposits otherwise is named at about that share, and etching is a net loss of the metal. Such rates assume an endless supply of gas. Self-limited growth needn't be saturated, since the cycle may clear the residues that stop a reactant by itself. A window is where growth is self-limited, the metal's share of the deposit is within 9 at.% of the film's, the precursor doesn't go on depositing with its residues, and no foreign solid is named. One is named only if it's favoured at the end of every dose (in unlimited growth, of the precursor's), among the elements and the incomplete set of compounds, nearly all binary, that were calculated. The face also has to hold over one atom a nm² of each of its foreign elements, even if only in whole ligands, so a solid may be favoured within a window too. Of several, the one that gains most for each of its atoms is named, though another may be more stable. Where the cycles swing, and no solid passes that test in all of them, one that passes it in over half of them is named. All four functionals put every checked deposition from a halide, a carbonyl or RuO4 too far uphill, by about half of its enthalpy's mean size, so a lack of growth, or etching, may be false even where they agree.", "doubt": "Any metal from the precursor by itself grows at this compound face's rates, though it would soon cover the face, so such growth may be false. The precursor's carbon has no sink in the model's main runs, so any that stays shuts the face, and limits the growth by assumption. A lack of deposition by the precursor alone, or a window's upper end, is therefore no sign that it's stable. In the other limit, if its carbon can also become graphite with no barrier, which may be too easy, the precursor alone first goes on depositing at 550 °C in rev-vdW-DF2. Only bare C atoms and chains become graphite, so any other fragments can jam the face, and delay that by over 100 K. Near or below the simulated amounts of Si*, DFT's layers rebuild the face or react, so their saturation is unsure, and a real face may go on reacting.", "rev-vdW-DF2": {"outcomes": {"50 to 200 °C": "no growth of PtSi", "225 to 600 °C": "no growth of PtSi, with solid C favoured", "625 to 650 °C": "self-limited growth, with solid C favoured"}, "°C": [100, 150, 200, 250, 300, 350, 400], "Pt in a cycle": [0.0053, 0, 0, 0, 0, 0, 0], "Si in a cycle": [0.0053, 0, 0, 0, 0, 0, 0], "Pt from the precursor alone, with no sink for its carbon": [0.0066, 0, 0, 0.012, 0, 0, 0], "Pt from the precursor alone, if its residues can form solids, and its carbon graphite, with no barrier": [0.0066, 0, 0, 0.012, 0, 0, 0], "still_changing_in_the_last_cycle": "100 and 250 °C", "where_the_layer_swings_from_cycle_to_cycle_so_that_the_last_ones'_mean_is_given": "650 °C", "C left in broken ligands by its first dose": [8.1, 10, 11, 11, 11, 17, 22], "at_400_°C_where_the_cycles_give_no_growth": {"left_on_each_nm2": {"Si*": 16, "CH2CCHCHCHCHCC*": 2.7, "CH2CCHCH*": 0.13, "CHCHCC*": 0.12}, "most_limiting_step": "None was found within a few cycles, but making CH2CCHC* → CH2C* + CHC* ten times faster both ways helps later. Over the last 20 of 200 more cycles the mean growth is 4.6e-06 with that haste, and 2.6e-06 without. No other step was followed so long."}}, "r²SCAN+rVV10": {"outcomes": {"50 to 250 °C": "no growth of PtSi", "275 to 650 °C": "no growth of PtSi, with solid C favoured"}, "°C": [100, 150, 200, 250, 300, 350, 400], "Pt in a cycle": [0.0052, 0, 0.006, 0, 0, 0, 0], "Si in a cycle": [0.0052, 0, 0.006, 0, 0, 0, 0], "Pt from the precursor alone, with no sink for its carbon": [0, 0, 0.006, 0, 0, 0, 0], "Pt from the precursor alone, if its residues can form solids, and its carbon graphite, with no barrier": [0, 0, 0.006, 0, 0, 0, 0], "C left in broken ligands by its first dose": [0.85, 9.7, 11, 11, 17, 23, 23], "at_400_°C_where_the_cycles_give_no_growth": {"left_on_each_nm2": {"Si*": 16, "CH2CCHCHCHCHCC*": 2.9}, "most_limiting_step": "The face is still slowly filling with C, of which the doses remove less than they bring."}}, "optB88-vdW": {"outcomes": {"50 to 200 °C": "no growth of PtSi", "225 to 575 °C": "no growth of PtSi, with solid C favoured", "600 °C": "no growth of PtSi, with solid SiC favoured", "625 °C": "self-limited growth, with solid SiC favoured", "650 °C": "unlimited growth, with solid C favoured"}, "°C": [100, 150, 200, 250, 300, 350, 400], "Pt in a cycle": [0, 0, 0, 0, 0, 0, 0], "Si in a cycle": [0, 0, 0, 0, 0, 0, 0], "Pt from the precursor alone, with no sink for its carbon": [0.012, 0, 0, 0.014, 0, 0, 0], "Pt from the precursor alone, if its residues can form solids, and its carbon graphite, with no barrier": [0.012, 0, 0, 0.014, 0, 0, 0], "still_changing_in_the_last_cycle": "250 and 600 °C", "where_the_layer_swings_from_cycle_to_cycle_so_that_the_last_ones'_mean_is_given": "650 °C", "C left in broken ligands by its first dose": [8.6, 10, 11, 11, 12, 19, 23], "at_400_°C_where_the_cycles_give_no_growth": {"left_on_each_nm2": {"Si*": 16, "CH2CCHCHCHCHCC*": 2.9}, "most_limiting_step": "The face is still slowly filling with C, of which the doses remove less than they bring."}}, "RPBE": {"outcomes": {"50 to 225 °C": "no growth of PtSi", "250 to 550 °C": "no growth of PtSi, with solid C favoured", "575 °C": "self-limited growth, with solid C favoured", "600 to 650 °C": "unlimited growth, with solid C favoured"}, "°C": [100, 150, 200, 250, 300, 350, 400], "Pt in a cycle": [0, 0, 0, 0, 0.0057, 0, 0], "Si in a cycle": [0, 0, 0, 0, 0.0057, 0, 0], "Pt from the precursor alone, with no sink for its carbon": [0, 0, 0.0071, 0, 0.008, 0, 0], "Pt from the precursor alone, if its residues can form solids, and its carbon graphite, with no barrier": [0, 0, 0.0071, 0, 0.008, 0, 0], "still_changing_in_the_last_cycle": "200 and 300 °C", "C left in broken ligands by its first dose": [0, 0, 0.035, 0.86, 4.3, 4.2, 4.2], "at_400_°C_where_the_cycles_give_no_growth": {"left_on_each_nm2": {"Si*": 11, "CH2CCHCHCHCHCC*": 2.5}, "most_limiting_step": "Pt(CH3)2(cod)* → Pt(CH3)2* + cod*, in the dose and purge of Pt(CH3)2(cod). Its barrier on the bare face is 0.67 eV. Made ten times faster both ways, it raises the growth a few cycles later from 4.1e-05 to 0.00039, the most of 18 tried that pile up no residue. Over the last 20 of 200 more cycles the mean growth is 0.00039 with that haste, and 3.9e-05 without."}}, "rev-vdW-DF2, if every adsorbate crowds every other": {"50 to 375 °C": "no growth of PtSi", "400 to 600 °C": "no growth of PtSi, with solid C favoured", "625 °C": "self-limited growth, off the film's composition, with solid C favoured", "650 °C": "no growth of PtSi"}}, "one_simulated_cycle": {"about": "Cycle 100 of rev-vdW-DF2's simulation at 625 °C, on each nm². Only the largest amounts are given.", "doses": [{"dose": "Pt(CH3)2(cod)", "gases_given_off_less_taken_up": {"H2(g)": 1.2, "Pt(CH3)2(cod)(g)": -0.48, "CH3(g)": 0.47, "C2H2(g)": 0.25, "C2H4(g)": 0.23}, "left_after_its_purge": {"Si*": 15, "CHCHCC*": 2.6, "CCHCC*": 1.7, "CH2CCHCHCHCHCC*": 0.15}, "change_in_solids": {"PtSi(s)": 0.42}}, {"dose": "Si2H6", "gases_given_off_less_taken_up": {"C2H2(g)": 1.7, "H2(g)": 0.69, "Si2H6(g)": -0.24}, "left_after_its_purge": {"Si*": 16, "CCHCC*": 3.0, "CHCHCC*": 0.77}, "change_in_solids": {"PtSi(s)": 0.062}}]}, "simulated_window_up_to_400_°C": {"rev-vdW-DF2": "none", "r²SCAN+rVV10": "none", "optB88-vdW": "none", "RPBE": "none", "agreement": "No functional has one.", "rev-vdW-DF2, if every adsorbate crowds every other": "none"}}